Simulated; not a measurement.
{"material": "amorphous Zr₅₄Hf₄₆ oxide", "family": "amorphous high-κ oxides", "design": {"base": "Hf", "second": "Zr", "second_percent": 54, "third": null, "third_percent": 0, "fourth": null, "fourth_percent": 0, "nitrogen": 0}, "nominal_atomic_percent": {"Hf": 15.33, "O": 66.67, "Zr": 18.0}, "method": "One cell of this glass, which learned potentials quenched from the melt and DFT then relaxed. One cell's values scatter about the glass's. Springs kept the hot anions from pairing. So fast a quench leaves more disorder than a real glass has, and the composition may really crystallise or unmix. VASP then calculated the cells in r²SCAN+rVV10 at one k-point, without spin. A learned potential proposes how the ions follow a strain or a field, and directions in which it slides are pinned. That can leave one cell's modulus a fifth too high. The moduli are Voigt's averages, an upper bound. Neighbours are counted within 1.32 times the cation's usual distance to its three nearest anions, and their means are over the cations. The mean bond length averages each kind of bond's median. The formation energy is from the elements' crystals and molecules, with no correction. The electrons' responses are plain r²SCAN's. The spectrum is of independent electrons on a finer mesh, with the empty bands raised by HSE06's shift. Tauc's line is fitted where α is 30,000 to 200,000 per cm, and no gap is given where it ends well below the cells' lowest transitions. The index is at 633 nm, from ε∞ in a finite field, with that spectrum's dispersion.", "check_against_measurements": {"summary": "Against measurements on dense films and bulk glasses of oxides and oxynitrides, this method's mean error, and its root-mean-square error in a change, were: density 1% low and 5% (45 cases); Young's modulus 18% low and 21% (29 cases); index 1% high and 3% (34 cases); dielectric constant κ 3% low and 37% (76 cases); Tauc gap 13% low and 23% (31 cases, and 1 with no value). Over amorphous materials of all sorts, they were 1% high and 2% for 50 bond lengths, and 1% high and 13% for 53 coordination numbers. No formation energy or thermal conductivity was compared.", "properties": {"density": {"bar": "met", "least_change_taken_as_resolved": "12%"}, "Young's modulus": {"bar": "missed, with an error in a change of 21% (23% among films), against a bar of 11% and 64% for predicting no change", "least_change_taken_as_resolved": "26%"}, "refractive index": {"bar": "missed, with an error in a change of 4.1% among films, against a bar of 3.5% and 19% for predicting no change", "least_change_taken_as_resolved": "7%"}, "dielectric constant κ": {"bar": "missed, with an error in a change of 37% (45% among films), against a bar of 15% and 90% for predicting no change", "least_change_taken_as_resolved": "57%"}, "Tauc gap": {"bar": "missed, with an error in a change of 23%, against a bar of 9% and 39% for predicting no change", "least_change_taken_as_resolved": "26%"}, "mean bond length": {"bar": "missed, with an error in a change of 2.7% among films, against a bar of 2% and 22% for predicting no change", "least_change_taken_as_resolved": "4%"}, "mean coordination number": {"bar": "missed, with an error in a change of 13% (15% among films), against a bar of 10% and 69% for predicting no change", "least_change_taken_as_resolved": "17%"}}}, "known_limit": "In the comparison with measurements, five of nine films with much La or Zr had a calculated κ of 1.6 to 1.8 times the measured one, though two of LaLuO₃ had a third too little. So a rise in κ that comes from adding either may not be real.", "atoms_in_the_cell": {"Hf": 15, "O": 66, "Zr": 18}, "density_g_per_cm3": 7.245, "youngs_modulus_gpa": 143.341, "mean_coordination": 6.485, "mean_bond_length_angstrom": 2.122, "formation_energy_ev_per_atom": -3.688, "static_dielectric_constant": 21.966, "refractive_index": 2.14, "tauc_gap_ev": 5.147, "bulk_modulus_gpa": 147.567, "shear_modulus_gpa": 53.561, "electronic_dielectric_constant": 4.433, "hse06_gap_between_levels_at_gamma_ev": 4.972, "failures": [], "structure_from_the_learned_potential": {"cubic_cell_side_angstrom": 10.751, "positions_angstrom": {"Hf": [[6.057, 1.324, 5.763], [10.522, 7.86, 5.171], [5.874, 6.239, 2.328], [4.322, 3.209, 0.307], [1.895, 5.32, 10.096], [5.415, 8.701, 7.743], [3.399, 3.249, 6.957], [2.868, 1.736, 3.336], [0.892, 1.36, 6.333], [5.666, 0.606, 2.098], [7.971, 8.796, 2.125], [8.788, 3.022, 6.785], [0.549, 10.285, 2.701], [0.536, 2.854, 1.156], [4.898, 5.404, 8.849]], "O": [[7.585, 1.623, 2.325], [3.552, 8.255, 4.232], [9.222, 9.626, 10.013], [5.3, 7.372, 9.241], [10.32, 1.502, 0.134], [7.81, 0.779, 9.151], [6.993, 7.61, 3.485], [2.244, 3.467, 0.269], [6.896, 10.194, 3.481], [1.626, 1.082, 1.697], [0.909, 9.898, 9.264], [3.881, 5.322, 10.63], [2.004, 10.34, 6.499], [5.855, 4.409, 1.334], [1.651, 3.361, 2.947], [7.577, 8.763, 7.681], [6.244, 7.172, 6.407], [6.724, 7.58, 0.959], [4.848, 5.94, 4.13], [3.624, 8.241, 6.863], [9.114, 9.112, 4.119], [5.987, 1.688, 0.267], [10.553, 3.177, 5.658], [10.443, 9.006, 7.008], [2.796, 4.816, 8.41], [7.928, 10.653, 5.876], [8.373, 5.484, 1.212], [6.97, 2.2, 7.366], [4.201, 10.186, 1.215], [4.625, 5.261, 6.817], [10.657, 0.728, 4.291], [9.341, 10.533, 2.017], [2.378, 4.659, 5.775], [6.981, 5.343, 8.909], [10.714, 4.654, 0.106], [8.211, 3.066, 0.169], [1.843, 2.304, 7.725], [10.398, 5.997, 4.01], [5.005, 3.383, 9.069], [9.837, 1.195, 7.261], [0.85, 8.494, 3.552], [8.759, 7.239, 5.83], [4.555, 1.347, 7.184], [7.117, 4.921, 3.551], [5.139, 3.155, 5.403], [7.787, 2.293, 4.886], [1.233, 7.176, 9.228], [9.643, 7.795, 1.439], [2.475, 2.18, 5.255], [5.546, 9.869, 5.989], [1.277, 6.514, 1.129], [4.347, 2.255, 2.119], [1.366, 9.2, 1.072], [7.87, 4.844, 6.414], [9.269, 6.795, 9.258], [9.483, 3.952, 8.357], [3.649, 1.395, 10.042], [3.334, 9.122, 9.517], [1.418, 7.252, 6.176], [2.224, 6.075, 3.678], [4.276, 7.424, 1.585], [2.356, 10.579, 3.709], [4.684, 0.739, 4.119], [5.647, 10.067, 9.168], [9.883, 3.733, 2.485], [6.863, 10.072, 0.906]], "Zr": [[9.043, 10.217, 8.034], [10.666, 8.301, 10.414], [2.503, 10.616, 10.519], [2.459, 7.625, 2.472], [8.039, 6.651, 7.625], [7.304, 8.7, 5.235], [10.196, 5.858, 1.952], [6.155, 4.876, 5.339], [1.747, 8.642, 7.822], [3.565, 9.945, 5.232], [3.311, 6.503, 5.453], [0.901, 4.396, 4.481], [7.727, 3.666, 2.11], [8.71, 4.773, 9.95], [8.637, 0.619, 4.024], [8.419, 0.925, 0.289], [5.248, 8.756, 0.124], [5.775, 1.381, 8.968]]}}, "structure_relaxed_by_dft": {"cubic_cell_side_angstrom": 10.72, "positions_angstrom": {"Hf": [[6.022, 1.328, 5.751], [10.452, 7.84, 5.135], [5.859, 6.199, 2.339], [4.338, 3.219, 0.329], [1.888, 5.309, 10.062], [5.263, 8.722, 7.776], [3.364, 3.231, 6.913], [2.882, 1.734, 3.32], [0.869, 1.35, 6.294], [5.664, 0.596, 2.099], [7.968, 8.751, 2.178], [8.76, 3.03, 6.775], [0.576, 10.282, 2.617], [0.566, 2.855, 1.155], [4.88, 5.379, 8.821]], "O": [[7.564, 1.599, 2.343], [3.554, 8.209, 4.171], [9.185, 9.608, 9.959], [5.324, 7.343, 9.231], [10.308, 1.467, 0.189], [7.81, 0.825, 9.13], [6.934, 7.574, 3.514], [2.262, 3.469, 0.267], [6.855, 10.158, 3.496], [1.671, 1.097, 1.657], [0.926, 9.854, 9.255], [3.883, 5.324, 10.597], [1.976, 10.297, 6.421], [5.868, 4.378, 1.357], [1.674, 3.348, 2.933], [7.468, 8.751, 7.672], [6.159, 7.149, 6.409], [6.771, 7.515, 0.983], [4.788, 5.876, 4.093], [3.571, 8.179, 6.76], [9.037, 9.076, 4.134], [5.998, 1.665, 0.284], [10.51, 3.169, 5.638], [10.381, 9.008, 6.987], [2.799, 4.766, 8.389], [7.882, 10.63, 5.892], [8.38, 5.47, 1.259], [6.945, 2.205, 7.338], [4.217, 10.126, 1.159], [4.571, 5.233, 6.792], [10.641, 0.722, 4.247], [9.307, 10.478, 2.043], [2.322, 4.627, 5.741], [6.967, 5.322, 8.923], [10.695, 4.64, 0.116], [8.219, 3.056, 0.232], [1.819, 2.278, 7.698], [10.3, 6.011, 4.009], [5.055, 3.387, 9.089], [9.79, 1.203, 7.223], [0.824, 8.5, 3.52], [8.7, 7.236, 5.857], [4.531, 1.348, 7.182], [7.099, 4.917, 3.575], [5.106, 3.151, 5.392], [7.775, 2.299, 4.865], [1.247, 7.146, 9.171], [9.644, 7.802, 1.446], [2.475, 2.141, 5.239], [5.494, 9.857, 6.015], [1.293, 6.529, 1.075], [4.367, 2.248, 2.122], [1.438, 9.172, 1.04], [7.829, 4.851, 6.434], [9.241, 6.796, 9.269], [9.463, 3.933, 8.364], [3.664, 1.403, 10.014], [3.385, 9.159, 9.191], [1.363, 7.208, 6.133], [2.151, 6.065, 3.624], [4.295, 7.396, 1.562], [2.374, 10.528, 3.634], [4.679, 0.732, 4.101], [5.688, 10.047, 9.211], [9.915, 3.747, 2.535], [6.881, 10.018, 0.937]], "Zr": [[8.948, 10.205, 7.969], [10.618, 8.266, 10.338], [2.56, 10.556, 10.42], [2.462, 7.642, 2.436], [7.963, 6.675, 7.648], [7.224, 8.669, 5.263], [10.21, 5.882, 1.944], [6.123, 4.89, 5.354], [1.719, 8.617, 7.75], [3.543, 9.895, 5.177], [3.263, 6.457, 5.414], [0.845, 4.389, 4.429], [7.767, 3.65, 2.185], [8.676, 4.748, 9.951], [8.614, 0.599, 4.027], [8.403, 0.906, 0.303], [5.347, 8.695, 0.151], [5.768, 1.385, 8.953]]}}, "run_times": ["melt and quench on the learned potential PET-MAD-S 1.6 (with VASP's single points, to correct its pressure), 6 runs (99 to 102 atoms): 7,047 to 10,570 s each on 4 vCPUs (AMD EPYC).", "r²SCAN+rVV10 relaxation in VASP, 6 runs (99 to 102 atoms): 249 to 470 s each on 16 vCPUs (AMD EPYC, Intel Xeon).", "r²SCAN response to a field in VASP, 4 runs (99 to 102 atoms): 1,124 to 2,109 s each on 16 vCPUs (AMD EPYC, Intel Xeon).", "r²SCAN+rVV10 force constants in VASP, 4 runs (99 to 102 atoms): 477 to 1,053 s each on 16 vCPUs (AMD EPYC, Intel Xeon).", "r²SCAN+rVV10 elastic constants in VASP, 6 runs (99 to 102 atoms): 745 to 2,240 s each on 16 vCPUs (AMD EPYC, Intel Xeon).", "HSE06 levels in VASP, 4 runs (99 to 102 atoms): 198 to 410 s each on 16 vCPUs (AMD EPYC).", "r²SCAN optical spectrum in VASP, 4 runs (99 to 102 atoms): 616 to 945 s each on 16 vCPUs (AMD EPYC)."]}